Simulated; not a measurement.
{"formula": "Ta2PdS6", "space_group": "C2/m", "property": "electron–phonon coupling and superconductivity", "method": {"name": "An attempt at harmonic phonons and their coupling to the electrons by linear response in r²SCAN, without spin–orbit coupling", "program": "dft", "known_error": "In our tests, several metals that have been made had an imaginary phonon in PBEsol, and of the 48 that didn't, three had one in r²SCAN."}, "notes": ["The second relaxation and the linear response have no dispersion forces."], "caution": "The crystal's structure or ground state is in some doubt; see the notes after the results.", "structure": {"cell": {"a": 11.893, "b": 3.278, "c": 9.992, "beta": 115.71}, "sites": [["Pd", "2a", 0, 0, 0], ["Ta", "4i", 0.3151, 0, 0.7059], ["S", "4i", 0.0128, 0, 0.241], ["S", "4i", 0.2172, 0, 0.1277], ["S", "4i", 0.3397, 0, 0.4592]], "relaxed_in": "r²SCAN+rVV10", "starting_structure": "a measured one from the Crystallography Open Database"}, "values": {"electron_phonon_coupling_lambda": null, "superconducting_temperature_K": null}, "ground_state": {"method": "r²SCAN+rVV10", "program": "dft", "energy_above_hull_meV_per_atom": 0, "magnetic_order": "none"}, "notes_on_the_results": {"notes": ["No value is given. Its phonons are real at the calculated wavevectors but come out imaginary between them, as they do in a crystal that is nearly unstable, or on a mesh that is too coarse. One such is 2.0i meV, at q = (0.25, 0, 0.12) in the reciprocal axes of the cell that is given, which may be a real instability or the interpolation's fault. There were 3 runs, in which the phonons' mesh, the k-points and the Fermi surface's mesh stood for supercells of the following widths. At 12, 36 and 95 Å, some phonons came out imaginary between the calculated wavevectors. At 13, 39 and 105 Å, the same happened. At 15, 31 and 93 Å, the run couldn't be completed. For the linear response, the crystal was first relaxed again in r²SCAN, where its volume is 5.5% larger and its cell's proportions change by 5%. Spin–orbit coupling is left out, which may matter with Ta.", "The remaining notes are on the crystal's structure and ground state.", "The ground state's bands, in r²SCAN+rVV10, touch or overlap only slightly, and that functional can close a real gap."]}, "run_times": {"this_property": ["r²SCAN single point (9 atoms, 54 k-points): 7 s on 4 vCPUs (Intel Xeon).", "r²SCAN relaxation, 2 runs (9 atoms): 6 s (480 k-points, 4 steps) and 17 s (225 k-points, 7 steps) on 16 vCPUs.", "r²SCAN DFPT electron–phonon coupling with its ground state, Boltzmann resistivity and Eliashberg equations, stopped early after an imaginary phonon, 2 runs (9 atoms): 2.2 h (324 k-points, 12-point q-mesh) and 2.9 h (432 k-points, 16-point q-mesh) on 60 vCPUs (Intel Xeon).", "r²SCAN DFPT electron–phonon coupling with its ground state, Boltzmann resistivity and Eliashberg equations, stopped by an error (9 atoms, 192 k-points, 24-point q-mesh): 3.8 h on 60 vCPUs (Intel Xeon).", "Together these used 534 vCPU-hours."]}}